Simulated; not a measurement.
{"formula": "BaGa2SiS6", "space_group": "P1", "property": "electric field gradients and quadrupole couplings", "method": {"name": "r²SCAN", "program": "dft", "known_error": "In our tests on 74 crystals, 83 quadrupole couplings of various elements lay typically 10% from the measured ones, and within 25% four times in five, though small ones can be far off."}, "notes": ["The gradients are for atoms at rest. Vzz is the tensor's principal value of largest size. A coupling is the size of eQVzz/h, for the isotope's tabulated quadrupole moment Q (Stone, IAEA, INDC(NDS)-0833, 2021). A site's number counts its element's sites in the structure's order.", "The remaining notes are on the crystal's structure and ground state.", "The gap in r²SCAN is typically 20 to 30% too narrow, by our tests."], "caution": "Some of these results are doubtful; see the notes after them.", "values": {"sites": {"Ba": {"Vzz_1e21_V_per_m2": 1.66, "asymmetry": 0.96, "isotope": "137Ba", "quadrupole_coupling_size_MHz": 9.46, "highest_NQR_line_MHz": 5.4}, "Ga1": {"Vzz_1e21_V_per_m2": -3.36, "asymmetry": 0.4, "Vzz_axis": "at 28° to its shortest bond (to S)", "isotope": "69Ga", "quadrupole_coupling_size_MHz": 13.9, "highest_NQR_line_MHz": 7.14}, "Ga2": {"Vzz_1e21_V_per_m2": -3.74, "asymmetry": 0.9, "Vzz_axis": "at 30° to its shortest bond (to S)", "isotope": "69Ga", "quadrupole_coupling_size_MHz": 15.5, "highest_NQR_line_MHz": 8.71}, "Si": {"Vzz_1e21_V_per_m2": 0.61, "asymmetry": 0.26}, "S1": {"Vzz_1e21_V_per_m2": -10.1, "asymmetry": 0.99, "isotope": "33S", "quadrupole_coupling_size_MHz": 16.9, "highest_NQR_line_MHz": 9.72}, "S2": {"Vzz_1e21_V_per_m2": -10.3, "asymmetry": 0.94, "isotope": "33S", "quadrupole_coupling_size_MHz": 17.2, "highest_NQR_line_MHz": 9.82}, "S3": {"Vzz_1e21_V_per_m2": -10.9, "asymmetry": 0.73, "isotope": "33S", "quadrupole_coupling_size_MHz": 18.3, "highest_NQR_line_MHz": 9.94}, "S4": {"Vzz_1e21_V_per_m2": -9.7, "asymmetry": 0.91, "isotope": "33S", "quadrupole_coupling_size_MHz": 16.3, "highest_NQR_line_MHz": 9.2}, "S5": {"Vzz_1e21_V_per_m2": -10.8, "asymmetry": 0.86, "isotope": "33S", "quadrupole_coupling_size_MHz": 18.1, "highest_NQR_line_MHz": 10.1}, "S6": {"Vzz_1e21_V_per_m2": -10.8, "asymmetry": 0.59, "isotope": "33S", "quadrupole_coupling_size_MHz": 18.2, "highest_NQR_line_MHz": 9.62}}}, "structure": {"cell": {"a": 6.167, "b": 6.251, "c": 6.412, "alpha": 99.25, "beta": 104.03, "gamma": 98.06}, "sites": [["Ba", "1a", 0, 0, 0], ["Ga", "1a", 0.5269, 0.3882, 0.8246], ["Ga", "1a", 0.7881, 0.527, 0.418], ["Si", "1a", 0.3709, 0.8157, 0.5566], ["S", "1a", 0.1132, 0.5954, 0.2998], ["S", "1a", 0.2443, 0.1177, 0.5805], ["S", "1a", 0.4237, 0.7284, 0.8695], ["S", "1a", 0.5669, 0.2587, 0.1388], ["S", "1a", 0.6794, 0.8636, 0.4655], ["S", "1a", 0.8668, 0.4395, 0.7527]], "relaxed_in": "r²SCAN", "starting_structure": "a calculated one from the Materials Project"}, "ground_state": {"method": "r²SCAN", "program": "dft", "energy_above_hull_meV_per_atom": 0, "magnetic_order": "none"}, "notes_on_the_results": {"notes": ["By Löwdin's projections, Ga1's p orbital along the axis of Vzz holds 0.58 electrons, and the two across it 0.56 each on average; Ga2's p orbital along the axis of Vzz holds 0.59 electrons, and the two across it 0.55 each on average. These counts move charge from anions to cations, so they compare only between sites with like neighbours, and to about 0.03 electron. In our tests an imbalance of under 0.2 electron followed the gradient poorly.", "Where the asymmetry is near 1, Vzz's sign and axis say little."]}, "run_times": {"this_property": ["r²SCAN single point with electric field gradients (10 atoms, 180 k-points): 9 s on 16 vCPUs (AMD EPYC).", "r²SCAN single point (10 atoms, 180 k-points): 13 s on 16 vCPUs (AMD EPYC).", "Together these used 5.9 vCPU-minutes."]}}